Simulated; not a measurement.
{"formula": "La6Ge2SbSe3", "space_group": "C2/m", "property": "relaxed structure and formation energy", "method": {"name": "r²SCAN+rVV10", "program": "dft"}, "notes": ["A learned potential took the relaxation's first steps, and DFT finished it. No distortion of lower symmetry was looked for, except any that an order of spins or orbitals brings, so the crystal may be unstable against one.", "The values with spin–orbit coupling rest on a further run, with no atom moved. All the others leave it out.", "The hull is built from a list of measured and predicted phases of these elements, in the same method. Most of those were relaxed by a learned potential and then loosely by DFT, which in a few left the potential's cell as it was.", "The states at the Fermi level are averaged over about 0.1 eV.", "A label such as La1 counts that element's sites, in the structure's order.", "The formation energy is relative to double hcp La, diamond Ge, rhombohedral Sb and trigonal Se.", "Our list of phases has no other structure of this formula, so none was compared."], "values": {"formation_energy_eV_per_atom": -1.762, "energy_above_hull_meV_per_atom": 17, "cohesive_energy_eV_per_atom": 5.46, "band_gap_eV": 0.0, "states_at_fermi_level_per_eV_per_atom": 0.22, "unenhanced_sommerfeld_coefficient_mJ_per_K2_per_mol_of_atoms": 0.52, "density_g_per_cm3": 6.1, "volume_Å3_per_atom": 30.35, "magnetic_order": "none", "formation_energy_with_spin_orbit_eV_per_atom": -1.764, "band_gap_with_spin_orbit_eV": 0.0, "states_at_fermi_level_with_spin_orbit_per_eV_per_atom": 0.22, "dimensions_of_bonding": 3, "is_polar": false, "nearest_neighbours_Å": {"La–Ge": 3.04, "La–Se": 3.08, "La–Sb": 3.16}, "neighbours": {"La1": "3 Ge (1 at 3.07 and 2 at 3.08 Å) and 3 Se at 3.17 Å", "La2": "2 Ge at 3.06 Å, 3 Se (1 at 3.09 and 2 at 3.18 Å) and 1 Sb at 3.18 Å", "La3": "1 Ge at 3.04 Å, 3 Se (2 at 3.08 and 1 at 3.16 Å) and 2 Sb at 3.16 Å", "Ge": "6 La at 3.04 to 3.08 Å [octahedron]", "Sb": "6 La (4 at 3.16 and 2 at 3.18 Å) [octahedron]", "Se1": "6 La (4 at 3.08 and 2 at 3.17 Å) [SeLa₆ octahedron]", "Se2": "6 La at 3.09 to 3.18 Å [SeLa₆ octahedron]"}, "lowest_mixture_of_other_formulas": [{"formula": "La3GeSe2", "space_group": "Immm", "share_of_atoms": 0.75, "formation_energy_eV_per_atom": -1.928, "structure_is_from": "OQMD"}, {"formula": "LaSb", "space_group": "Fm-3m", "share_of_atoms": 0.167, "formation_energy_eV_per_atom": -1.52, "structure_is_from": "the Materials Project"}, {"formula": "LaGe", "space_group": "Cmcm", "share_of_atoms": 0.083, "formation_energy_eV_per_atom": -0.961, "structure_is_from": "the Materials Project"}], "energy_above_that_mixture_meV_per_atom": 17}, "structure": {"cell": {"a": 19.178, "b": 4.417, "c": 8.815, "beta": 102.71}, "sites": [["La", "4i", 0.1696, 0, 0.578], ["La", "4i", 0.1699, 0, 0.0948], ["La", "4i", 0.4959, 0, 0.7415], ["Ge", "4i", 0.3334, 0, 0.6666], ["Sb", "2a", 0, 0, 0], ["Se", "2c", 0, 0, 0.5], ["Se", "4i", 0.3352, 0, 0.1665]], "relaxed_in": "r²SCAN+rVV10", "before_relaxation": {"source": "a calculated one from the Alexandria database", "space_group": "C2/m", "cell": {"a": 19.229, "b": 4.431, "c": 8.842, "beta": 102.7}, "sites": [["La", "4i", 0.1693, 0, 0.5782], ["La", "4i", 0.1699, 0, 0.0942], ["La", "4i", 0.4964, 0, 0.7413], ["Ge", "4i", 0.3333, 0, 0.6666], ["Sb", "2a", 0, 0, 0], ["Se", "2c", 0, 0, 0.5], ["Se", "4i", 0.3351, 0, 0.1667]]}}, "notes_on_the_results": {"notes": ["Through its 3 Se, each La shares edges with 3 La, and corners with 9 La (La–Se–La 88 to 180°). That count leaves out Ge and Sb.", "No lower state came from starting with parallel spins."], "on_the_method": {"known_error": "On compounds with a large volume per atom in our tests, it missed measured formation enthalpies by 0.06 eV per atom and volumes by 1.7% on average. Its competing phases and elements may have used any of our builds. Put on one zero, their energies agreed within 0.13 meV per atom in nine of ten, but about one magnetic run in fifty ended in another state."}}, "run_times": {"relaxation_and_ground_state": ["The learned potential PET-MAD, first guess at the structure, which DFT may not use (12 atoms): 13 s on 4 vCPUs (AMD EPYC).", "r²SCAN+rVV10 single point (12 atoms, 24 k-points, spin-polarised): 22 s on 4 vCPUs (AMD EPYC).", "r²SCAN+rVV10 single point, 4 runs (12 atoms): from 8 s (96 k-points, light settings) to 15 s (96 k-points, spin-polarised, light settings) on 16 vCPUs (AMD EPYC), summing to 52 s.", "r²SCAN+rVV10 relaxation (12 atoms, 120 k-points, 5 steps): 16 s on 16 vCPUs (AMD EPYC).", "r²SCAN+rVV10 single point with band energies (12 atoms, 144 k-points, bands at 204 k-points): 31 s on 16 vCPUs (AMD EPYC).", "r²SCAN+rVV10 single point with density of states (12 atoms, 64 k-points, 512-point k-mesh for the density of states): 18 s on 16 vCPUs (AMD EPYC).", "r²SCAN+rVV10+SOC single point with density of states (12 atoms, 64 k-points, 512-point k-mesh for the density of states): 1.7 min on 16 vCPUs (AMD EPYC).", "Together these used 60 vCPU-minutes."]}}